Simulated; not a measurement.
{"formula": "In4As3P", "space_group": "Pmm2", "property": "point defect", "of": {"defect": "interstitial H"}, "method": {"name": "HSE06 supercell at one k-point, with the atoms held where r²SCAN+rVV10 left them after a search in PBEsol, and corrected for its size", "program": "VASP 6.6.1, with our DFT code for the band gap and the permittivities, and pydefect 0.10.1 for the correction", "known_error": "Hydrogen's levels were 0.09 eV from measured ones on average in eight semiconductors."}, "notes": ["Charges from +1 to −1 were calculated, in a supercell of 48 atoms whose images lie 10.4 Å apart. There, at one mean-value k-point, away from Γ, VASP relaxed twelve defect structures with PBEsol, and then, with r²SCAN+rVV10, the best at each charge that the defect held. A relaxation stops, often at its first step in the second functional, once it is predicted to gain under 4 meV more in the first or 8 meV in the second, and that gain is counted. One that runs out of steps may have up to 50 meV left. The size correction (after Kumagai and Oba) uses a static permittivity of 13.7 to 14.4 by axis, from our DFT code's perturbation theory with r²SCAN. That functional gives this crystal a direct gap of only 0.36 eV, so the permittivity is a rough one, from a coarse k-mesh that avoids the points of high symmetry.", "A shallow level's depth isn't the hybrid's own, since the model takes its mass and permittivity from the study in r²SCAN."], "caution": "Some of these results are doubtful; see the notes after them.", "structure": {"cell": {"a": 4.264, "b": 8.531, "c": 6.032}, "sites": [["In", "1a", 0, 0, 0], ["In", "1b", 0, 0.5, 0.0151], ["In", "2h", 0.5, 0.2559, 0.4998], ["As", "1c", 0.5, 0, 0.2544], ["As", "2g", 0, 0.2536, 0.7538], ["P", "1d", 0.5, 0.5, 0.2532]], "relaxed_in": "r²SCAN+rVV10", "starting_structure": "a calculated one from the Materials Project"}, "values": {"host_band_gap_eV": 0.64, "stable_charges": [1, 0], "transition_levels": [{"charges": "+1/0", "above_valence_band_eV": 0.64, "below_conduction_band_eV": 0.0, "kind": "shallow donor"}]}, "ground_state": {"method": "r²SCAN+rVV10", "program": "our DFT code", "energy_above_hull_meV_per_atom": 2, "magnetic_order": "none"}, "notes_on_the_results": {"notes": ["VASP then ran HSE06 on two of the defect's structures and on the perfect cell, with the atoms held. Those are the states that were stable in r²SCAN or might become so, and the hybrid hasn't tested any other charge. The valence-band top is the perfect cell's highest level, moved by r²SCAN's step from its k-point to the true top, and the gap of 0.6 eV is HSE06's by our DFT code.", "As the Fermi level rises through the gap, the defect's charge goes from +1 to 0. (+1/0) is shallow: no deeper state of its electron was found, and a hydrogen-like model with a calculated band mass of 0.057 free-electron masses binds it by under 0.01 eV. No negative state was found to be stable in the gap.", "Counting from the valence-band top, the study from r²SCAN+rVV10's energies, in the same gap, has (+1/0) shallow, under 0.01 eV from the conduction-band bottom by a hydrogen-like model.", "At a charge of +1, it has 1 P at 1.44 Å.", "Only its likeliest places were calculated, so a lower one may have been missed. With so narrow a gap in r²SCAN the bands are far from parabolic, so the band mass is rough, and so is a shallow level's depth. Only the nearest neighbours are listed, so longer bonds may be left out.", "The remaining notes are on the crystal's structure and ground state.", "In r²SCAN+rVV10, a gap as narrow as this crystal's is often half the real one, or less."]}, "run_times": {"this_property": ["Our DFT code, r²SCAN single point, 2 runs (8 atoms): 10 s (54 k-points) and 20 s (180 k-points) on 4 vCPUs (AMD EPYC).", "Our DFT code, r²SCAN single point with band energies (8 atoms, 108 k-points, bands at 135 k-points): 10 s on 16 vCPUs (AMD EPYC).", "Our DFT code, r²SCAN single point with band energies, 3 runs (8 atoms, 108 k-points): from 10 s (bands at 4 k-points) to 14 s (bands at 17 k-points) on 4 vCPUs (AMD EPYC), summing to 35 s.", "Our DFT code, HSE06 single point with band energies (8 atoms, 108 k-points, bands at 3 k-points): 2.3 min on 16 vCPUs (AMD EPYC).", "Our DFT code, r²SCAN DFPT permittivity and Born charges with their ground state (8 atoms, 54 k-points): 87 s on 16 vCPUs (AMD EPYC).", "Our DFT code, r²SCAN DFPT Γ-point phonons with their ground state (8 atoms, 54 k-points): 7.7 min on 16 vCPUs (AMD EPYC).", "pydefect, finite-size charge corrections, 14 runs: 2 to 3 s each on 4 vCPUs (AMD EPYC), summing to 41 s.", "Its runs, timed or not, include those on the perfect crystal, and the semilocal search for the defect's structures."]}}